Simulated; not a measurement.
{"formula": "LaZn", "space_group": "Pmma", "property": "relaxed structure and formation energy", "method": {"name": "r²SCAN", "program": "dft", "known_error": "On alloys and other crystals with few anions or none in our tests, it missed measured formation enthalpies by 0.05 eV per atom and volumes by 1.5% on average. Its competing phases and elements may have used any of our builds. Put on one zero, their energies agreed within 0.13 meV per atom in nine of ten, but about one magnetic run in fifty ended in another state."}, "notes": ["A learned potential took the relaxation's first steps, and DFT finished it. No distortion of lower symmetry was looked for, except any that an order of spins or orbitals brings, so the crystal may be unstable against one.", "The hull is built from a list of measured and predicted phases of these elements, in the same method. Most of those were relaxed by a learned potential and then loosely by DFT, which in a few left the potential's cell as it was.", "The states at the Fermi level are averaged over about 0.1 eV.", "The formation energy is relative to double hcp La and hcp Zn."], "values": {"formation_energy_eV_per_atom": -0.329, "energy_above_hull_meV_per_atom": 0, "cohesive_energy_eV_per_atom": 3.03, "band_gap_eV": 0.0, "states_at_fermi_level_per_eV_per_atom": 0.99, "unenhanced_sommerfeld_coefficient_mJ_per_K2_per_mol_of_atoms": 2.34, "density_g_per_cm3": 6.52, "volume_Å3_per_atom": 26.03, "magnetic_order": "none", "dimensions_of_bonding": 3, "is_polar": false, "nearest_neighbours_Å": {"La–Zn": 3.18}, "neighbours": {"La": "8 Zn (2 at 3.18, 4 at 3.23 and 2 at 3.35 Å) and 6 La (2 at 3.51, 2 at 3.73 and 2 at 3.98 Å)", "Zn": "8 La (2 at 3.18, 4 at 3.23 and 2 at 3.35 Å)"}, "shortest_distances_of_other_pairs_Å": {"Zn–Zn": 3.37}, "lowest_mixture_of_other_formulas": [{"formula": "LaZn2", "space_group": "Imma", "share_of_atoms": 0.5, "formation_energy_eV_per_atom": -0.4, "structure_is_from": "the Materials Project"}, {"formula": "La2Zn", "space_group": "I4/mmm", "share_of_atoms": 0.5, "formation_energy_eV_per_atom": -0.242, "structure_is_by_analogy": true}], "energy_above_that_mixture_meV_per_atom": -9}, "measured": ["Measured on LaZn (B2, Pm-3m): band gap 0 eV (a metal, no gap).", "Measured on LaZn (Pm-3m): formation enthalpy -59.99 kJ/mol, or -0.3109 eV/atom (powder, 298 K, solution calorimetry in liquid tin).", "Measured on LaZn (Pm-3m): formation enthalpy -60 kJ/mol, or -0.311 eV per atom (give or take 0.053, at 298 K, by solution calorimetry in tin).", "Measured on LaZn (Pm-3m): formation enthalpy -60 kJ/mol (give or take 0.053, at 298 K, by solution calorimetry in tin).", "Measured on LaZn (Pm-3m): volume 26.37 Å³/atom (diffraction)."], "structure": {"cell": {"a": 5.202, "b": 3.732, "c": 5.363}, "sites": [["La", "2e", 0.25, 0, 0.2194], ["Zn", "2f", 0.25, 0.5, 0.7003]], "relaxed_in": "r²SCAN", "before_relaxation": {"source": "a calculated one from the Open Quantum Materials Database", "space_group": "Pmma", "cell": {"a": 5.114, "b": 3.628, "c": 5.44}, "sites": [["La", "2e", 0.25, 0, 0.2037], ["Zn", "2f", 0.25, 0.5, 0.6788]]}}, "notes_on_the_results": {"notes": ["Another structure of this formula, a measured one (COD 9008827) in space group Pm-3m, lies 1 meV per atom above the crystal, which counts as a tie, and its volume is about 2% larger.", "No lower state came from starting with parallel or opposed spins."]}, "run_times": {"relaxation_and_ground_state": ["The learned potential PET-MAD, first guess at the structure, which DFT may not use (4 atoms): 11 s on 4 vCPUs (AMD EPYC).", "r²SCAN single point, 18 runs: from 7 s (4 atoms, 350 k-points, light settings) to 19 s (8 atoms, 160 k-points, spin-polarised, light settings) on 4 vCPUs, summing to 3.9 min.", "r²SCAN relaxation (4 atoms, 350 k-points, 6 steps): 19 s on 4 vCPUs (AMD EPYC).", "r²SCAN relaxation (4 atoms, 2,080 k-points, 7 steps): 18 s on 16 vCPUs (AMD EPYC).", "r²SCAN single point with band energies (4 atoms, 432 k-points, bands at 355 k-points): 16 s on 4 vCPUs (AMD EPYC).", "Together these used 24 vCPU-minutes."]}}